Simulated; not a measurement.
{"formula": "CrB", "space_group": "Cmcm", "property": "the formation energy and the cohesive energy", "method": {"name": "the RPA on formation and cohesion, starting from the crystal as relaxed in r²SCAN", "program": "VASP 6.6.1", "as_run": ["VASP calculated the energy by the RPA, with exact exchange, on r²SCAN's orbitals, for the structure that r²SCAN relaxed, and moved no atom."], "by_quantity": ["formation energy, cohesive energy: RPA"], "in_general": "Exact exchange plus correlation in the random-phase approximation (RPA), on r²SCAN's orbitals, for the relaxed crystal, its elements and most free atoms, without vibrations. It takes metals and magnets. In our tests it missed 41 measured formation enthalpies by 0.05 eV per atom on average, and r²SCAN by 0.07. Twelve light insulators' cohesive energies were 0.1 to 0.4 eV per atom below the measurements in Goldzak et al. (2022). VASP gives the exchange and correlation energies. In a second check, our DFT code repeats them for the crystal and most elements, but no free atom. Our own scripts combine and extrapolate runs with several cutoffs, k-meshes, boxes and frozen cores.", "caveats": ["In our two tests on magnetic alloys the RPA was no surer than r²SCAN: both came within 0.02 eV per atom of CoPt's measured formation enthalpy, and bound FePt about 0.1 too strongly.", "The error is judged from the changes with the k-mesh and from tests against a second program. The cohesive energy's error also has an allowance for the free atoms, which is largest, and partly a guess, for an open d shell. Both errors leave out the RPA's own error.", "The RPA's orbitals, r²SCAN's and not PBEsol's, were chosen here partly because they matched measured energies and volumes slightly better, in tests that may have included this crystal."]}, "notes": ["VASP calculated the energy by the RPA, with exact exchange, on r²SCAN's orbitals, for the structure that r²SCAN relaxed, and moved no atom.", "In our two tests on magnetic alloys the RPA was no surer than r²SCAN: both came within 0.02 eV per atom of CoPt's measured formation enthalpy, and bound FePt about 0.1 too strongly.", "Each code has its own such shift, which cancels in a formation energy as far as the atoms keep their elements' moments.", "The error is judged from the changes with the k-mesh and from tests against a second program. The cohesive energy's error also has an allowance for the free atoms, which is largest, and partly a guess, for an open d shell. Both errors leave out the RPA's own error. The calculations went as far as 75 k-points for CrB."], "structure": {"cell": {"a": 2.905, "b": 7.815, "c": 2.912}, "sites": [["Cr", "4c", 0, 0.1453, 0.25], ["B", "4c", 0, 0.4351, 0.25]], "relaxed_in": "r²SCAN", "starting_structure": "a measured one from the Crystallography Open Database"}, "values": {"formation_energy_by_the_RPA_in_eV_per_atom": -0.48, "cohesive_energy_by_the_RPA_in_eV_per_atom": 5.09}, "notes_on_the_results": {"notes": ["Formation energy by the RPA: −0.48 ± 0.05 eV per atom, from antiferromagnetic bcc Cr (space group Im-3m) and α-rhombohedral B (space group R-3m), whose energies were found beforehand. r²SCAN makes the moments of metallic Cr too large, so the magnetic part of its energy is the RPA's on PBEsol's orbitals, which in VASP lowers the metal's energy by 0.10 eV for each Cr atom. Solid B is as r²SCAN+rVV10 relaxed it, and Cr as PBE did.", "r²SCAN itself gives a formation energy of −0.417 eV per atom.", "Cohesive energy by the RPA: 5.09 ± 0.08 eV per atom, from free atoms, without zero-point motion. For comparison, it gives 3.62 for antiferromagnetic bcc Cr and 5.59 for α-rhombohedral B, in eV per atom.", "r²SCAN itself gives a cohesive energy of 5.26 eV per atom.", "CrB was run with spin, in the magnetic order that it was relaxed in, and r²SCAN's orbitals give it up to 0.6 μB on an atom.", "The energy of CrB is lowered by an estimated 0.02 eV per atom, in step with its pure elements' when their magnetism is taken from PBEsol's orbitals, which give truer moments."], "on_the_method": {"uncertainty_of_the_calculation": {"formation energy": "0.05 eV per atom", "cohesive energy": "0.08 eV per atom"}}}, "run_times": {"this_calculation": ["Choice of k-meshes: 1 s on 4 vCPUs (Intel Xeon).", "VASP, r²SCAN ground state, 2 runs (8 atoms, spin-polarised): 32 s (9 k-points) and 3.2 h (6,912 k-points) on 16 vCPUs (AMD EPYC).", "VASP, RPA@r²SCAN total energy with its ground state (8 atoms, 9 k-points, 460 eV cutoff, all bands, 307 eV response cutoff, spin-polarised): 8.4 min on 32 vCPUs (AMD EPYC).", "VASP, RPA@r²SCAN total energy at reduced cutoffs with its ground state (8 atoms, 9 k-points, 380 eV cutoff, bands to 220 eV, 150 eV response cutoff, spin-polarised): 2.2 min on 16 vCPUs (AMD EPYC).", "VASP, RPA@r²SCAN total energy at reduced cutoffs with its ground state, 2 runs (8 atoms, 380 eV cutoff, bands to 220 eV, 150 eV response cutoff, spin-polarised): 7.0 min (32 k-points) and 24 min (75 k-points) on 32 vCPUs.", "Together these used 72 vCPU-hours."]}}